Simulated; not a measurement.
{"material": "amorphous SiO₂/largely crystalline HfO₂ with an oxide layer of 75% Ge and 25% Be", "family": "dipole layers between amorphous silica and largely crystalline hafnia", "design": {"dopant": "Ge", "codopant": "Be", "share": 25}, "added_cations_1e14_per_cm2": {"Be": 1.81, "Ge": 5.44}, "method": "Learned potentials made this structure. NEP89 quenched the two films, and PET-MAD relaxed them, and then, with every mass set to 25 u, melted the middle of the stack at 5000 K, held it at 3200 K for 4.5 ps, cooled it to 1400 K in 9 ps and then to 100 K, and relaxed it. r²SCAN at 500 eV (PAW, Γ point, dipole correction) then relaxed it for up to 12 steps, towards 0.12 eV/Å. Atoms tagged 0 stayed where the potentials put them, and those tagged 2 moved as one body. The undoped stacks' and crystalline oxides' values were calculated beforehand in the DFT code, with the same PAW files. A threshold shift is the vacuum step of a blank, which is the same stack with a layer of HfO₂, less this stack's.", "check_against_measurements": "This method missed its check: for six elements, differences between mean shifts were 0.32 V off, where 0.25 was allowed and predicting no change gives 0.44. That supports a large change's direction, and not its size. The other quantities are unchecked. No measured shift was compared for Be. No measured shift was compared for Ge.", "limits": "There is no silicon channel, gate metal or fixed charge, and the layer was put at the interface by hand. The potentials have no explicit long-range electrostatics. PET-MAD's energies favour large dipoles more than r²SCAN's do, so it probably exaggerates differences between layers. The slab's free faces can set its gap. The melt's height is fixed by an assumed volume for each oxide, which the added thickness mostly repeats.", "note": "This is one small glass. Its step scatters from glass to glass by 0.6 to 1.2 V, depending on the layer, so only the mean of many is a prediction. A state's shares are as the DFT code divides it among the atoms, and another division would give other shares.", "zero_of_the_shifts": "The blank only adds HfO₂ to HfO₂, which should shift nothing, yet its vacuum step lies 0.26 ± 0.05 V from that of the stack with no layer, for an unknown cause. So the zero of these shifts is unsure by about that much, and those from the blank were mostly more negative than the measured ones. This layer's mean shift is negative from the blank and positive from the stack with no layer, so the calculation doesn't show which way it moves a threshold.", "threshold_shift_of_all_cells_V": {"mean": -0.013, "standard_error": 0.083, "cells": 125, "mean_from_the_stack_with_no_layer": 0.26}, "r2SCAN": {"vacuum_step_hafnia_less_silica_eV": -0.848, "slab_gap_eV": 3.887, "highest_filled_state_shares": {"O": 0.95, "Si": 0.0, "Hf": 0.05, "Ge": 0.0, "Be": 0.0}, "lowest_empty_state_shares": {"O": 0.57, "Si": 0.02, "Hf": 0.16, "Ge": 0.24, "Be": 0.01}, "threshold_shift_V": -0.103, "largest_force_left_eV_per_angstrom": 0.109, "dopants": {"Be": {"effective_coordination_number": 3.01, "oxygen_bond_angstrom": 1.554, "share_of_its_oxygens_on_Si": 0.5, "share_of_its_oxygens_on_Hf": 0.0}, "Ge": {"effective_coordination_number": 3.93, "oxygen_bond_angstrom": 1.75, "share_of_its_oxygens_on_Si": 0.29, "share_of_its_oxygens_on_Hf": 0.43}}, "Si_O_Si_bridges": 44, "oxygens_on_one_Si": 8, "O_O_bonds": 0}, "structure_from_the_learned_potentials": {"cell_angstrom": [10.5, 10.5, 29.0], "elements": "O O O O Si O O Si O O O Si O O Si O O Si O O O O O O O O O O Si O Si O Si O O Si O Si O O O O Si O Si O O Si O O Si Si Si O O Si O O O O O Si Si O Si Si O Si Si Si O O O O O O O O O O Hf Hf Hf Hf Hf O Hf O O Hf Hf O O O O O O O O Hf O O O Hf Hf O Hf O O Hf Hf O Hf O O Hf O O O O O O Hf O O Hf Hf Hf O O Hf Hf Hf O Hf O O O O O O O O O Ge Ge O Be O O Ge O O Ge O O O O O Ge Be O O O Ge O", "tags": "0100001010110000100011001011011001110111011010101010100011111110001101102121212122212111221212222211221212211112222121111221121121112222111112211111111111111111111111", "positions_angstrom": [[1.927, 1.31, 7.787], [9.53, 0.52, 11.462], [3.949, 4.829, 6.016], [0.362, 1.265, 5.666], [1.901, 1.433, 6.154], [4.692, 8.739, 5.532], [4.798, 8.151, 12.482], [2.369, 4.428, 6.146], [1.241, 1.192, 12.522], [0.579, 6.617, 7.59], [9.061, 4.188, 11.168], [7.726, 5.508, 14.14], [9.398, 4.539, 7.367], [5.057, 4.369, 8.217], [8.849, 8.543, 6.212], [2.846, 0.21, 5.64], [0.752, 9.141, 12.155], [0.757, 1.27, 8.904], [10.086, 7.746, 5.49], [2.122, 8.178, 6.011], [7.042, 0.328, 10.866], [0.378, 2.587, 9.774], [7.41, 8.107, 5.579], [7.438, 3.297, 8.592], [5.614, 2.546, 10.182], [5.612, 6.641, 6.826], [4.748, 8.095, 9.866], [2.485, 7.36, 11.21], [5.364, 5.053, 6.786], [1.154, 3.778, 11.854], [6.368, 1.699, 11.346], [6.166, 9.104, 7.65], [8.04, 3.655, 7.115], [4.463, 4.782, 14.792], [0.368, 5.135, 9.692], [9.103, 7.816, 9.404], [9.86, 1.13, 8.099], [0.581, 0.104, 11.53], [4.974, 1.061, 12.042], [2.982, 1.989, 10.838], [2.357, 2.89, 5.592], [8.36, 8.861, 10.372], [7.947, 5.386, 11.043], [6.804, 4.389, 6.305], [2.099, 2.498, 12.136], [1.598, 4.3, 7.602], [3.219, 9.817, 11.236], [5.981, 8.136, 6.342], [8.192, 9.461, 13.034], [1.528, 5.65, 5.391], [3.952, 0.671, 10.77], [9.491, 1.085, 6.512], [6.11, 3.828, 9.345], [8.904, 10.156, 6.06], [3.611, 9.394, 7.838], [0.962, 7.053, 6.073], [7.316, 2.465, 12.3], [0.133, 7.789, 9.992], [8.426, 6.402, 9.849], [1.083, 0.117, 9.973], [6.505, 4.914, 10.466], [8.274, 10.012, 11.485], [3.817, 8.293, 11.207], [8.875, 8.168, 7.786], [4.966, 9.235, 8.729], [0.256, 5.11, 8.105], [0.205, 6.693, 12.505], [0.058, 3.889, 10.661], [3.306, 9.262, 6.238], [0.897, 7.697, 11.427], [4.833, 0.208, 9.492], [8.444, 2.309, 6.292], [2.606, 6.567, 23.547], [1.222, 2.996, 18.737], [2.602, 1.318, 23.55], [2.233, 0.544, 16.314], [6.103, 9.008, 23.605], [7.582, 0.183, 17.764], [4.35, 1.358, 21.595], [7.962, 4.853, 18.008], [9.604, 5.196, 22.075], [4.354, 2.611, 23.179], [0.855, 7.86, 23.177], [7.853, 1.042, 19.466], [7.852, 7.86, 23.177], [4.693, 0.26, 17.806], [0.79, 6.684, 19.369], [9.579, 0.035, 20.041], [7.853, 1.36, 21.594], [0.854, 2.61, 23.178], [0.612, 1.261, 19.493], [2.604, 9.008, 23.609], [3.624, 7.425, 14.822], [0.855, 4.082, 21.789], [0.85, 1.359, 21.593], [2.604, 3.759, 23.607], [9.602, 6.564, 23.547], [7.851, 6.61, 21.592], [0.208, 0.148, 17.747], [2.874, 9.743, 17.702], [6.102, 6.567, 23.547], [9.604, 3.756, 23.6], [1.475, 8.292, 18.188], [2.606, 10.446, 22.08], [9.848, 3.924, 17.948], [6.103, 1.318, 23.55], [6.103, 5.196, 22.076], [0.77, 5.401, 17.748], [9.464, 7.638, 18.47], [7.866, 6.48, 19.258], [4.635, 1.339, 19.486], [7.853, 9.333, 21.789], [6.104, 10.447, 22.08], [9.604, 9.004, 23.6], [6.104, 3.758, 23.604], [10.126, 8.711, 16.92], [4.351, 6.608, 21.59], [4.405, 5.404, 17.502], [6.246, 5.461, 19.938], [0.363, 7.616, 15.458], [2.382, 5.531, 19.813], [4.353, 4.081, 21.79], [4.353, 7.858, 23.177], [2.558, 3.488, 16.28], [4.035, 3.196, 18.949], [7.854, 2.611, 23.178], [4.974, 6.779, 16.106], [6.259, 9.362, 17.156], [4.354, 9.331, 21.79], [9.676, 5.444, 19.888], [2.63, 4.378, 18.116], [5.862, 4.166, 18.458], [9.605, 10.446, 22.078], [0.857, 9.332, 21.791], [2.604, 5.196, 22.077], [7.853, 4.083, 21.788], [6.718, 7.592, 17.946], [6.386, 2.487, 19.422], [6.106, 0.019, 20.027], [2.598, 0.35, 19.569], [10.342, 10.38, 15.154], [9.604, 1.314, 23.55], [0.853, 6.607, 21.593], [6.066, 3.214, 16.747], [0.567, 1.11, 16.228], [5.713, 3.559, 15.14], [5.817, 8.802, 15.252], [7.314, 2.291, 13.803], [4.254, 8.356, 17.294], [8.013, 1.276, 14.702], [4.447, 8.8, 14.096], [8.324, 9.031, 15.935], [6.668, 6.224, 15.12], [2.787, 4.119, 14.714], [7.284, 3.915, 14.354], [1.626, 5.301, 14.32], [9.269, 5.562, 14.645], [3.845, 10.389, 14.084], [9.339, 2.449, 19.186], [8.594, 10.197, 14.612], [4.581, 1.117, 13.628], [7.678, 5.928, 12.557], [10.281, 2.654, 16.397], [2.992, 2.877, 13.446], [0.267, 6.376, 14.244], [5.564, 2.08, 14.276]]}, "structure_after_r2SCAN": {"cell_angstrom": [10.5, 10.5, 29.0], "elements": "O O O O Si O O Si O O O Si O O Si O O Si O O O O O O O O O O Si O Si O Si O O Si O Si O O O O Si O Si O O Si O O Si Si Si O O Si O O O O O Si Si O Si Si O Si Si Si O O O O O O O O O O Hf Hf Hf Hf Hf O Hf O O Hf Hf O O O O O O O O Hf O O O Hf Hf O Hf O O Hf Hf O Hf O O Hf O O O O O O Hf O O Hf Hf Hf O O Hf Hf Hf O Hf O O O O O O O O O Ge Ge O Be O O Ge O O Ge O O O O O Ge Be O O O Ge O", "tags": "0100001010110000100011001011011001110111011010101010100011111110001101102121212122212111221212222211221212211112222121111221121121112222111112211111111111111111111111", "positions_angstrom": [[1.927, 1.31, 7.787], [9.547, 0.495, 11.498], [3.949, 4.829, 6.016], [0.362, 1.265, 5.666], [1.901, 1.433, 6.154], [4.692, 8.739, 5.532], [4.818, 8.15, 12.446], [2.369, 4.428, 6.146], [1.291, 1.177, 12.491], [0.579, 6.617, 7.59], [9.072, 4.179, 11.132], [7.798, 5.498, 14.089], [9.398, 4.539, 7.367], [5.057, 4.369, 8.217], [8.849, 8.543, 6.212], [2.846, 0.21, 5.64], [0.788, 9.113, 12.134], [0.757, 1.27, 8.904], [10.086, 7.746, 5.49], [2.122, 8.178, 6.011], [7.07, 0.328, 10.8], [0.384, 2.596, 9.752], [7.41, 8.107, 5.579], [7.438, 3.297, 8.592], [5.609, 2.559, 10.161], [5.612, 6.641, 6.826], [4.764, 8.081, 9.844], [2.509, 7.338, 11.176], [5.364, 5.053, 6.786], [1.171, 3.758, 11.828], [6.384, 1.689, 11.293], [6.166, 9.104, 7.65], [8.04, 3.655, 7.115], [4.539, 4.805, 14.655], [0.398, 5.143, 9.689], [9.13, 7.816, 9.387], [9.86, 1.13, 8.099], [0.597, 0.081, 11.532], [4.994, 1.039, 11.989], [2.992, 1.97, 10.769], [2.357, 2.89, 5.592], [8.389, 8.853, 10.353], [7.977, 5.392, 11.014], [6.804, 4.389, 6.305], [2.131, 2.484, 12.076], [1.598, 4.3, 7.602], [3.23, 9.802, 11.182], [5.981, 8.136, 6.342], [8.152, 9.431, 12.986], [1.528, 5.65, 5.391], [3.964, 0.657, 10.731], [9.491, 1.085, 6.512], [6.115, 3.84, 9.342], [8.904, 10.156, 6.06], [3.611, 9.394, 7.838], [0.962, 7.053, 6.073], [7.347, 2.46, 12.226], [0.17, 7.807, 9.94], [8.469, 6.393, 9.816], [1.067, 0.111, 9.965], [6.523, 4.934, 10.45], [8.278, 10.003, 11.459], [3.832, 8.28, 11.181], [8.875, 8.168, 7.786], [4.966, 9.235, 8.729], [0.256, 5.11, 8.105], [0.197, 6.663, 12.41], [0.075, 3.892, 10.646], [3.306, 9.262, 6.238], [0.922, 7.683, 11.375], [4.857, 0.213, 9.46], [8.444, 2.309, 6.292], [2.664, 6.542, 23.374], [1.271, 2.993, 18.59], [2.66, 1.293, 23.377], [2.259, 0.543, 16.174], [6.162, 8.982, 23.433], [7.633, 0.254, 17.578], [4.409, 1.332, 21.423], [8.016, 4.835, 17.858], [9.663, 5.171, 21.903], [4.412, 2.585, 23.007], [0.913, 7.834, 23.004], [7.913, 1.048, 19.304], [7.911, 7.835, 23.004], [4.729, 0.299, 17.62], [0.854, 6.67, 19.214], [9.63, 0.02, 19.867], [7.911, 1.335, 21.422], [0.912, 2.584, 23.005], [0.661, 1.247, 19.322], [2.663, 8.983, 23.436], [3.697, 7.444, 14.814], [0.914, 4.056, 21.616], [0.908, 1.334, 21.421], [2.663, 3.734, 23.434], [9.661, 6.539, 23.375], [7.909, 6.584, 21.42], [0.219, 0.145, 17.575], [2.936, 9.742, 17.549], [6.16, 6.541, 23.374], [9.662, 3.73, 23.428], [1.528, 8.297, 18.051], [2.665, 10.421, 21.908], [9.911, 3.922, 17.788], [6.162, 1.292, 23.377], [6.162, 5.171, 21.904], [0.837, 5.402, 17.589], [9.526, 7.622, 18.341], [7.928, 6.449, 19.1], [4.684, 1.315, 19.329], [7.912, 9.308, 21.617], [6.162, 10.421, 21.907], [9.663, 8.979, 23.428], [6.163, 3.733, 23.431], [10.189, 8.691, 16.808], [4.41, 6.582, 21.418], [4.466, 5.39, 17.394], [6.304, 5.452, 19.782], [0.438, 7.613, 15.332], [2.446, 5.525, 19.655], [4.412, 4.056, 21.617], [4.412, 7.833, 23.005], [2.614, 3.511, 16.13], [4.077, 3.166, 18.799], [7.913, 2.585, 23.005], [5.082, 6.792, 16.078], [6.31, 9.396, 17.081], [4.412, 9.306, 21.618], [9.742, 5.417, 19.72], [2.688, 4.359, 17.981], [5.912, 4.133, 18.338], [9.664, 10.421, 21.905], [0.916, 9.307, 21.618], [2.663, 5.17, 21.904], [7.912, 4.057, 21.616], [6.768, 7.571, 17.792], [6.424, 2.468, 19.309], [6.167, -0.026, 19.835], [2.648, 0.323, 19.401], [10.39, 10.379, 14.957], [9.662, 1.289, 23.377], [0.911, 6.582, 21.42], [6.112, 3.195, 16.629], [0.594, 1.091, 16.05], [5.751, 3.562, 15.032], [5.883, 8.864, 15.172], [7.347, 2.277, 13.728], [4.337, 8.362, 17.247], [8.056, 1.272, 14.618], [4.488, 8.814, 14.058], [8.393, 9.028, 15.856], [6.759, 6.238, 15.065], [2.865, 4.154, 14.577], [7.328, 3.918, 14.266], [1.729, 5.347, 14.147], [9.348, 5.514, 14.585], [3.859, 10.395, 14.026], [9.399, 2.437, 19.014], [8.622, 10.19, 14.53], [4.6, 1.122, 13.57], [7.738, 5.956, 12.518], [10.351, 2.652, 16.242], [3.067, 2.88, 13.343], [0.32, 6.357, 14.148], [5.607, 2.074, 14.188]]}, "run_times": ["melt and quench of 2 cells with the learned potential PET-MAD, 64 runs (166 atoms): 2,776 to 7,722 s each on 4 vCPUs (AMD EPYC, Intel Xeon).", "r²SCAN relaxation, 128 runs (166 atoms): 108 to 814 s each on 16 vCPUs (AMD EPYC, Intel Xeon).", "HSE06 single point, 4 runs (166 atoms): 473 to 689 s each on 16 vCPUs (AMD EPYC)."]}